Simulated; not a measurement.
{"formula": "K3Nb3O6(BO3)2", "space_group": "P-62m", "property": "phonon spectrum", "method": {"name": "harmonic phonons by finite displacements in r²SCAN", "program": "Our DFT code for the forces and phonopy 4.13 for the interpolation, with our own scripts for the force constants and sums", "known_error": "In our tests of r²SCAN, 11 of 136 crystals with a measured structure had an imaginary mode, and in 7 crystals whose lowest mode was at 20i to 73i cm⁻¹, VASP's lay within 9 cm⁻¹ of it."}, "notes": ["The force constants are from frozen waves at 4 distinct wavevectors, on a superlattice that is at least 7 Å across.", "The LO–TO splitting is from Born charges and ε∞ found by perturbation theory in our DFT code with r²SCAN.", "The optical frequencies at Γ are without the shift of the longitudinal modes.", "The zone's boundary is listed only where a wave doubles the cell.", "The dispersion's lines are in the reciprocal axes of the conventional cell, and run from Γ up to the wave that doubles the primitive cell. A point with * is interpolated, which is least sure for the lowest branches, and can make a real mode imaginary. At ζ = 0 the longitudinal modes have their shift for that direction. On a superlattice under 10 Å across, a low mode with * can be off by half or more, as one was in our test of HfVGe.", "A negative frequency is an imaginary one.", "The remaining notes are on the crystal's structure and ground state.", "A measured crystal that otherwise matches it is reported with a distortion to a lower symmetry, which the calculated one lacks.", "The gap in r²SCAN is typically 20 to 30% too narrow, by our tests."], "caution": "Some of these results are doubtful; see the notes after them.", "structure": {"cell": {"a": 8.826, "c": 3.9}, "sites": [["K", "3f", 0.4048, 0, 0], ["Nb", "3g", 0.7539, 0, 0.5], ["B", "2d", "1/3", "2/3", 0.5], ["O", "3f", 0.736, 0, 0], ["O", "3g", 0.1786, 0, 0.5], ["O", "6k", 0.1891, 0.6861, 0.5]], "relaxed_in": "r²SCAN", "starting_structure": "a calculated one from the Materials Project"}, "values": {"has_imaginary_modes": true, "most_imaginary_frequency_cm-1": -140, "most_imaginary_at": "Γ", "highest_frequency_cm-1": 1408, "optical_frequencies_at_gamma_cm-1": [-140, -114, -114, 87, 100, 100, 102, 102, 117, 117, 133, 134, 138, 139, 139, 161, 161, 176, 197, 197, 198, 211, 228, 228, 241, 257, 257, 265, 274, 274, 277, 295, 295, 320, 320, 410, 411, 411, 426, 457, 457, 476, 568, 624, 624, 638, 638, 694, 695, 764, 764, 1057, 1071, 1229, 1229, 1324, 1324], "highest_longitudinal_frequency_at_gamma_cm-1": 1408, "frequencies_at_zone_boundary_cm-1": {"M": [-140, -115, -114, 41, 79, 81, 83, 90, 97, 106, 107, 119, 120, 125, 135, 140, 142, 146, 169, 178, 194, 194, 195, 202, 207, 211, 221, 232, 256, 266, 273, 273, 277, 282, 292, 312, 326, 345, 414, 428, 443, 454, 456, 473, 480, 557, 622, 633, 635, 658, 694, 694, 774, 833, 1064, 1067, 1226, 1280, 1318, 1407], "A": [31, 31, 68, 84, 96, 96, 96, 96, 120, 133, 133, 134, 134, 135, 141, 147, 147, 155, 191, 200, 200, 211, 222, 232, 232, 245, 245, 308, 308, 330, 330, 342, 343, 384, 384, 394, 394, 395, 422, 423, 423, 441, 542, 544, 544, 618, 618, 626, 626, 714, 718, 854, 854, 854, 1048, 1066, 1219, 1219, 1282, 1282], "L": [32, 43, 63, 92, 94, 101, 102, 104, 110, 127, 133, 134, 134, 138, 144, 145, 148, 167, 175, 206, 216, 224, 229, 233, 233, 261, 265, 287, 290, 327, 329, 331, 350, 388, 389, 399, 401, 413, 420, 423, 424, 442, 530, 539, 540, 619, 622, 626, 627, 715, 717, 828, 859, 877, 1054, 1058, 1217, 1242, 1268, 1290]}, "dispersion_cm-1": {"(ζ, 0, 0)": {"ζ = 0": [-140, -114, -114, 0, 0, 0, 87, 100, 100, 102, 103, 117, 117, 133, 134, 138, 139, 150, 161, 169, 176, 197, 197, 198, 211, 228, 241, 257, 257, 265, 274, 274, 277, 295, 295, 303, 320, 384, 410, 411, 426, 457, 457, 466, 476, 568, 624, 637, 638, 647, 694, 695, 764, 852, 1057, 1071, 1229, 1271, 1324, 1408], "ζ = 1/4*": [-140, -114, -114, 26, 51, 86, 88, 92, 98, 100, 104, 118, 121, 123, 127, 135, 141, 155, 163, 168, 195, 195, 197, 201, 202, 225, 233, 237, 257, 266, 273, 273, 273, 290, 295, 310, 318, 367, 412, 426, 430, 456, 457, 469, 478, 563, 626, 632, 634, 654, 694, 695, 769, 843, 1060, 1069, 1226, 1275, 1322, 1408], "ζ = 1/2": [-140, -115, -114, 41, 79, 81, 83, 90, 97, 106, 107, 119, 120, 125, 135, 140, 142, 146, 169, 178, 194, 194, 195, 202, 207, 211, 221, 232, 256, 266, 273, 273, 277, 282, 292, 312, 326, 345, 414, 428, 443, 454, 456, 473, 480, 557, 622, 633, 635, 658, 694, 694, 774, 833, 1064, 1067, 1226, 1280, 1318, 1407]}, "(ζ, ζ, 0)": {"ζ = 0": [-140, -114, -114, 0, 0, 0, 87, 100, 100, 102, 103, 117, 117, 133, 134, 138, 139, 150, 161, 169, 176, 197, 197, 198, 211, 228, 241, 257, 257, 265, 274, 274, 277, 295, 295, 303, 320, 384, 410, 411, 426, 457, 457, 466, 476, 568, 624, 637, 638, 647, 694, 695, 764, 852, 1057, 1071, 1229, 1271, 1324, 1408], "ζ = 1/3*": [-140, -114, -114, 44, 81, 88, 88, 89, 89, 106, 109, 109, 120, 131, 131, 135, 135, 149, 185, 185, 195, 195, 202, 203, 211, 211, 214, 242, 242, 266, 273, 273, 278, 294, 294, 316, 323, 323, 408, 446, 455, 455, 456, 456, 480, 557, 624, 624, 639, 662, 694, 694, 801, 801, 1065, 1065, 1212, 1312, 1312, 1395], "ζ = 1/2": [-140, -115, -114, 41, 79, 81, 83, 90, 97, 106, 107, 119, 120, 125, 135, 140, 142, 146, 169, 178, 194, 194, 195, 202, 207, 211, 221, 232, 256, 266, 273, 273, 277, 282, 292, 312, 326, 345, 414, 428, 443, 454, 456, 473, 480, 557, 622, 633, 635, 658, 694, 694, 774, 833, 1064, 1067, 1226, 1280, 1318, 1407]}, "(0, 0, ζ)": {"ζ = 0": [-114, -114, 0, 0, 0, 87, 100, 100, 102, 102, 117, 117, 128, 134, 138, 139, 139, 161, 161, 176, 197, 197, 198, 211, 228, 228, 241, 245, 257, 257, 274, 274, 277, 295, 295, 320, 320, 358, 410, 411, 411, 426, 457, 457, 568, 624, 624, 638, 638, 689, 694, 764, 764, 832, 1057, 1071, 1229, 1229, 1324, 1324], "ζ = 1/4*": [59, 59, 90, 93, 93, 109, 109, 121, 121, 129, 130, 132, 138, 143, 143, 153, 153, 155, 189, 196, 196, 205, 211, 211, 212, 246, 246, 266, 266, 310, 313, 313, 315, 337, 337, 349, 349, 383, 405, 405, 405, 424, 522, 522, 555, 619, 619, 631, 631, 704, 705, 800, 800, 843, 1050, 1069, 1222, 1222, 1302, 1302], "ζ = 1/2": [31, 31, 68, 84, 96, 96, 96, 96, 120, 133, 133, 134, 134, 135, 141, 147, 147, 155, 191, 200, 200, 211, 222, 232, 232, 245, 245, 308, 308, 330, 330, 342, 343, 384, 384, 394, 394, 395, 422, 423, 423, 441, 542, 544, 544, 618, 618, 626, 626, 714, 718, 854, 854, 854, 1048, 1066, 1219, 1219, 1282, 1282]}}, "density_of_states": {"bin_width_cm-1": 100, "percent_of_modes": [9, 26, 16, 11, 8, 4, 8, 4, 3, 0, 3, 0, 5, 2, 0], "percent_imaginary": 0.8}, "mean_frequency_cm-1": null, "zero_point_energy_meV_per_atom": null, "vibrational_entropy_J_per_K_mol_atoms": null, "isochoric_heat_capacity_J_per_K_mol_atoms": null}, "ground_state": {"method": "r²SCAN", "program": "our DFT code", "energy_above_hull_meV_per_atom": 0, "magnetic_order": "none"}, "notes_on_the_results": {"notes": ["There are imaginary modes at 2 of the 4 wavevectors that were calculated. The lowest calculated mode is 140i cm⁻¹ at Γ. It has 49% of its kinetic energy on O and 46% on Nb, and moves the atoms mostly along c. O moves furthest. So the crystal would distort at 0 K, unless zero-point motion prevents it. Heat can make such a structure stable, which harmonic phonons can't show.", "The sums over the modes don't count as values, since they need every mode to be real. With every imaginary mode, which is 0.8% of all, taken as a real one of the same size, the sums over the zone give a mean frequency of 404 cm⁻¹, a zero-point energy of 75.1 meV per atom, and at 298 K an entropy of 21.0 and a heat capacity of 18.3 J/(K·mol of atoms). The lowest gap in the spectrum runs from 639 to 647 cm⁻¹."]}, "run_times": {"this_property": ["Our DFT code, r²SCAN single point (20 atoms, 96 k-points): 25 s on 4 vCPUs (AMD EPYC).", "Our DFT code, r²SCAN single point, 58 runs: from 11 s (20 atoms, 96 k-points) to 31 s (40 atoms, 48 k-points) on 16 vCPUs (AMD EPYC), summing to 21 min.", "Our DFT code, r²SCAN DFPT permittivity and Born charges with their ground state (20 atoms, 63 k-points, further k-points of its own for the field's response): 14 s on 16 vCPUs (AMD EPYC).", "phonopy, phonon spectrum and thermal properties from given force constants (20 atoms): 10 s on 4 vCPUs (Intel Xeon).", "phonopy, phonon density of states from given force constants (20 atoms): 4 s on 4 vCPUs (Intel Xeon).", "phonopy, phonon dispersion from given force constants (20 atoms): 2 s on 4 vCPUs (Intel Xeon).", "Together these used 5.8 vCPU-hours."]}}